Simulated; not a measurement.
{"formula": "Zr3NiRh2Al3", "space_group": "P-62m", "property": "relaxed structure and formation energy", "method": {"name": "r²SCAN", "program": "dft", "known_error": "On alloys and other crystals with few anions or none in our tests, it missed measured formation enthalpies by 0.05 eV per atom and volumes by 1.5% on average. Its competing phases and elements may have used one too. Put on one zero, their energies agreed within 0.13 meV per atom in nine of ten, but about one magnetic run in fifty ended in another state."}, "notes": ["A learned potential took the relaxation's first steps, and DFT finished it. No distortion of lower symmetry was looked for, except any that an order of spins or orbitals brings, so the crystal may be unstable against one.", "The hull is built from a list of measured and predicted phases of these elements, in the same method. Most of those were relaxed by a learned potential and then loosely by DFT, which in a few left the potential's cell as it was.", "In our tests the cohesive energies of 22 transition metals missed by 0.4 eV per atom on average, and a compound carries its elements' errors in proportion.", "The states at the Fermi level are averaged over about 0.1 eV.", "The formation energy is relative to ω-Zr (lower in r²SCAN than its usual form), ferromagnetic fcc Ni, fcc Rh and fcc Al.", "Our list of phases has no other structure of this formula, so none was compared."], "structure": {"cell": {"a": 7.091, "c": 3.452}, "sites": [["Zr", "3f", 0.4059, 0, 0], ["Ni", "1a", 0, 0, 0], ["Rh", "2d", "1/3", "2/3", 0.5], ["Al", "3g", 0.755, 0, 0.5]], "relaxed_in": "r²SCAN", "before_relaxation": {"source": "a calculated one from the Open Quantum Materials Database", "space_group": "P-62m", "cell": {"a": 7.103, "c": 3.496}, "sites": [["Zr", "3f", 0.4041, 0, 0], ["Ni", "1a", 0, 0, 0], ["Rh", "2d", "1/3", "2/3", 0.5], ["Al", "3g", 0.753, 0, 0.5]]}}, "values": {"formation_energy_eV_per_atom": -0.844, "energy_above_hull_meV_per_atom": 0, "cohesive_energy_eV_per_atom": 5.66, "band_gap_eV": 0.0, "states_at_fermi_level_per_eV_per_atom": 0.49, "unenhanced_sommerfeld_coefficient_mJ_per_K2_per_mol_of_atoms": 1.16, "density_g_per_cm3": 6.84, "volume_Å3_per_atom": 16.7, "magnetic_order": "none", "dimensions_of_bonding": 3, "is_polar": false, "nearest_neighbours_Å": {"Ni–Al": 2.45, "Rh–Al": 2.73, "Zr–Rh": 2.76}, "neighbours": {"Zr": "4 Rh at 2.76 Å, 1 Ni at 2.88 Å, 6 Al (2 at 3.02 and 4 at 3.05 Å) and 2 Zr at 3.45 Å", "Ni": "6 Al at 2.45 Å and 3 Zr at 2.88 Å", "Rh": "3 Al at 2.73 Å and 6 Zr at 2.76 Å", "Al": "2 Ni at 2.45 Å (90° apart), 2 Rh at 2.73 Å, 2 Al at 3.01 Å and 6 Zr (2 at 3.02 and 4 at 3.05 Å)"}, "shortest_distances_of_other_pairs_Å": {"Ni–Ni": 3.45, "Rh–Rh": 3.45}, "lowest_mixture_of_other_formulas": [{"formula": "ZrRhAl", "space_group": "P-62m", "share_of_atoms": 0.667, "formation_energy_eV_per_atom": -0.918, "structure_is_by_analogy": true}, {"formula": "ZrNiAl", "space_group": "P-62m", "share_of_atoms": 0.333, "formation_energy_eV_per_atom": -0.677, "structure_is_from": "the Materials Project"}], "energy_above_that_mixture_meV_per_atom": -7}, "notes_on_the_results": {"notes": ["The relaxed crystal is itself among the listed phases, one from OQMD.", "No lower state came from starting with parallel spins."]}, "run_times": {"relaxation_and_ground_state": ["The learned potential PET-OMat, first guess at the structure, which DFT may not use (9 atoms): 7 s on 4 vCPUs (Intel Xeon).", "r²SCAN single point, 5 runs (9 atoms): from 11 s (250 k-points, light settings) to 26 s (250 k-points, spin-polarised, light settings) on 4 vCPUs (AMD EPYC), summing to 1.8 min.", "r²SCAN relaxation (9 atoms, 297 k-points, 5 steps): 28 s on 4 vCPUs (AMD EPYC).", "r²SCAN relaxation (9 atoms, 686 k-points, 5 steps): 14 s on 16 vCPUs (AMD EPYC).", "r²SCAN single point with band energies (9 atoms, 432 k-points, bands at 158 k-points): 13 s on 16 vCPUs (AMD EPYC).", "Together these used 17 vCPU-minutes."]}}